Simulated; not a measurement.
{"formula": "SrCr2O4", "space_group": "P2_1/m", "property": "refractive index and optical absorption", "method": {"name": "r²SCAN+U by independent particles, moved to HSE06's gap, without excitons, local fields, phonons or spin–orbit coupling", "program": "dft", "known_error": "We have no test on magnets, and in our tests on 54 other crystals with direct gaps over 1.2 eV, it missed the refractive index measured below the gap by 3% on average."}, "notes": ["In a magnet one shift for all transitions is crude, and those within an ion's own shell, which colour many such crystals, are missing.", "The onsets share the error of HSE06's gap. In our tests on 44 magnetic insulators of 3d metals, HSE06 missed the measured gap, mostly an edge of absorption, by 0.7 eV on average, and was usually too wide.", "The remaining notes are on the crystal's structure and ground state.", "In our tests on oxides, the gap in r²SCAN with a U missed measured ones by 0.5 eV on average, and was about as often too wide as too narrow.", "r²SCAN+U can choose the wrong magnetic order, or give one to a crystal that really has none."], "structure": {"cell": {"a": 5.809, "b": 3.977, "c": 7.446, "beta": 101.38}, "sites": [["Sr", "2e", 0.2305, 0.25, 0.4267], ["Cr", "2e", 0.348, 0.25, 0.8765], ["Cr", "2e", 0.8457, 0.25, 0.8898], ["O", "2e", 0.0414, 0.25, 0.6984], ["O", "2e", 0.1478, 0.25, 0.0731], ["O", "2e", 0.5585, 0.25, 0.6967], ["O", "2e", 0.6421, 0.25, 0.074]], "relaxed_in": "r²SCAN+U (U = 1 eV on Cr)", "starting_structure": "a calculated one from the Open Quantum Materials Database"}, "values": {"refractive_index_at_long_wavelengths": 2.03, "electronic_permittivity": 4.12, "refractive_index_at_589_nm": 2.08, "refractive_index_at_589_nm_by_polarisation": {"perpendicular to the ab plane": 2.04, "along b": 2.09, "along a": 2.1}, "birefringence_at_long_wavelengths": 0.053, "birefringence_at_589_nm": 0.061, "abbe_number": 29, "onset_of_direct_absorption_at_1_per_μm_eV": 4.17, "onset_above_band_gap_eV": 0.15, "onset_of_direct_absorption_at_10_per_μm_eV": 4.32, "direct_absorption_at_589_nm_per_μm": 0, "efficiency_of_an_ideal_solar_cell_0.5_μm_thick_by_direct_absorption_percent": 0.0}, "ground_state": {"method": "r²SCAN+U", "program": "dft", "energy_above_hull_meV_per_atom": 12, "magnetic_order": "antiferromagnetic"}, "notes_on_the_results": {"notes": ["Every transition is moved up by 1.44 eV, which makes the least direct gap 4.14 eV, as in HSE06. The band gap in HSE06 is 4.02 eV, and without phonons nothing is absorbed between the two.", "The transition across r²SCAN+U's least direct gap, at Γ, is weak: its Kane energy 2|p|²/m is 0.02 eV, as a mean over polarisations. The first transition at that point whose mean Kane energy is 1 eV or more lies 2.79 eV higher.", "Some polarisation reaches 1 per μm at 4.15 eV, and at 5.08 eV all of them do, a spread of 0.93 eV. The first polarisation lies along b and the last along c, 90° apart.", "Up to 11 eV, the mean ε₂, smoothed by 0.1 eV, has peaks of 1.5 at 4.5 eV and 6.7 at 7.7 eV.", "The remaining notes are on the crystal's structure and ground state.", "The crystal lies 12 meV per atom above another structure of this formula, a measured one (COD 2002205) in space group Pmmn."]}, "run_times": {"this_property": ["HSE06 single point with band energies (14 atoms, 50 k-points, bands at 8 k-points, spin-polarised): 54 s on 16 vCPUs (AMD EPYC).", "r²SCAN+U single point with independent-particle optics (14 atoms, 240 k-points, 120-point k-mesh for the optics, 131 bands, k·p interpolation between the k-points, spin-polarised): 82 s on 16 vCPUs (AMD EPYC).", "r²SCAN+U single point with independent-particle optics (14 atoms, 240 k-points, 1 k-point for the optics, 52 empty bands, spin-polarised): 49 s on 16 vCPUs (AMD EPYC).", "Together these used 49 vCPU-minutes."]}}